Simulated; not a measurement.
{"formula": "ZnP2O6", "space_group": "Cc", "property": "infrared spectrum", "method": {"name": "r²SCAN, from the harmonic vibrations at Γ and the Born charges", "program": "dft", "known_error": "In our tests of r²SCAN on 200 measured infrared and Raman lines of 41 crystals, half of the frequencies were within 1.6% and nine in ten within 7%, soft ones worst, but no intensity was compared with a measurement."}, "notes": ["By symmetry, the optical modes are 52A′ + 53A″, seen in both Raman and infrared spectra.", "Only a few kinds of bond are examined in naming a mode's motion, so it may also stretch others.", "The lines are at their harmonic, transverse frequencies. Stability away from Γ wasn't calculated. Intensities are areas, averaged over directions and for a mole of the formula as it's written. A relative one has the largest as 100. Brackets give the direction of the field that is absorbed. Only the main shares of the kinetic energy are given.", "The remaining notes are on the crystal's structure and ground state.", "A real form can lie above another if it is made at high pressure or temperature. DFT can also misrank two forms, as r²SCAN puts rutile above anatase, and hcp Co above bcc.", "The gap in r²SCAN is typically 20 to 30% too narrow, by our tests."], "caution": "Some of these results are doubtful; see the notes after them.", "structure": {"cell": {"a": 7.658, "b": 7.628, "c": 16.346, "beta": 92.07}, "sites": [["Zn", "4a", 0, 0.0993, 0], ["Zn", "4a", 0.0896, 0.1937, 0.2155], ["P", "4a", 0.176, 0.2105, 0.7435], ["P", "4a", 0.1893, 0.4806, 0.3554], ["P", "4a", 0.4108, 0.0176, 0.9727], ["P", "4a", 0.4153, 0.2705, 0.108], ["O", "4a", 0.0016, 0.4328, 0.3895], ["O", "4a", 0.0361, 0.3027, 0.6817], ["O", "4a", 0.1177, 0.0316, 0.7657], ["O", "4a", 0.1542, 0.3242, 0.8235], ["O", "4a", 0.2195, 0.3607, 0.2857], ["O", "4a", 0.2204, 0.0371, 0.9563], ["O", "4a", 0.2331, 0.2084, 0.1201], ["O", "4a", 0.3212, 0.4926, 0.4238], ["O", "4a", 0.3515, 0.2314, 0.7088], ["O", "4a", 0.4501, 0.4618, 0.0974], ["O", "4a", 0.478, 0.1515, 0.506], ["O", "4a", 0.4881, 0.1711, 0.0307]], "relaxed_in": "r²SCAN", "starting_structure": "a measured one from the Crystallography Open Database"}, "values": {"infrared_active_lines": 105, "strongest_line_cm-1": 901, "its_intensity_km_per_mol": 997, "total_intensity_km_per_mol": 6388, "highest_polar_longitudinal_frequency_cm-1": 1343, "lines": [{"frequency_cm-1": 25, "symmetry": "A″ (∥ b)", "relative_intensity": 0, "raman_active": true, "kinetic_energy": "O 77%, Zn 17%"}, {"frequency_cm-1": 31, "symmetry": "A′ (⊥ b)", "relative_intensity": 0, "raman_active": true, "kinetic_energy": "O 59%, Zn 23%, P 18%"}, {"frequency_cm-1": 45, "symmetry": "A″ (∥ b)", "relative_intensity": 0, "raman_active": true, "kinetic_energy": "O 57%, Zn 25%, P 18%"}, {"frequency_cm-1": 47, "symmetry": "A″ (∥ b)", "relative_intensity": 0, "raman_active": true, "kinetic_energy": "O 51%, Zn 29%, P 20%"}, {"frequency_cm-1": 49, "symmetry": "A′ (⊥ b)", "relative_intensity": 0, "raman_active": true, "kinetic_energy": "O 45%, Zn 32%, P 22%"}, {"frequency_cm-1": 62, "symmetry": "A″ (∥ b)", "relative_intensity": 0, "raman_active": true, "kinetic_energy": "O 47%, Zn 34%, P 19%"}, {"frequency_cm-1": 67, "symmetry": "A′ (⊥ b)", "relative_intensity": 0, "raman_active": true, "kinetic_energy": "O 67%, P 18%"}, {"frequency_cm-1": 81, "symmetry": "A′ (⊥ b)", "relative_intensity": 0, "raman_active": true, "kinetic_energy": "O 72%, Zn 19%"}, {"frequency_cm-1": 86, "symmetry": "A″ (∥ b)", "relative_intensity": 0, "raman_active": true, "kinetic_energy": "O 70%, P 18%"}, {"frequency_cm-1": 94, "symmetry": "A′ (⊥ b)", "relative_intensity": 0, "raman_active": true, "kinetic_energy": "O 70%, Zn 25%"}, {"frequency_cm-1": 97, "symmetry": "A″ (∥ b)", "relative_intensity": 0, "raman_active": true, "kinetic_energy": "O 74%, Zn 17%"}, {"frequency_cm-1": 98, "symmetry": "A′ (⊥ b)", "relative_intensity": 1, "raman_active": true, "kinetic_energy": "O 63%, Zn 21%, P 16%"}, {"frequency_cm-1": 107, "symmetry": "A″ (∥ b)", "relative_intensity": 0, "raman_active": true, "kinetic_energy": "O 62%, P 22%, Zn 16%"}, {"frequency_cm-1": 113, "symmetry": "A″ (∥ b)", "relative_intensity": 0, "raman_active": true, "kinetic_energy": "O 57%, Zn 29%"}, {"frequency_cm-1": 113, "symmetry": "A′ (⊥ b)", "relative_intensity": 0, "raman_active": true, "kinetic_energy": "O 63%, Zn 26%"}, {"frequency_cm-1": 121, "symmetry": "A′ (⊥ b)", "relative_intensity": 0, "raman_active": true, "kinetic_energy": "O 74%, Zn 18%"}, {"frequency_cm-1": 126, "symmetry": "A″ (∥ b)", "relative_intensity": 0, "raman_active": true, "kinetic_energy": "O 61%, Zn 23%, P 16%"}, {"frequency_cm-1": 141, "symmetry": "A′ (⊥ b)", "relative_intensity": 1, "raman_active": true, "kinetic_energy": "O 67%, Zn 22%"}, {"frequency_cm-1": 146, "symmetry": "A″ (∥ b)", "relative_intensity": 0, "raman_active": true, "kinetic_energy": "O 61%, Zn 34%"}, {"frequency_cm-1": 152, "symmetry": "A″ (∥ b)", "relative_intensity": 0, "raman_active": true, "kinetic_energy": "O 63%, Zn 28%"}, {"frequency_cm-1": 162, "symmetry": "A′ (⊥ b)", "relative_intensity": 3, "raman_active": true, "kinetic_energy": "O 72%, Zn 20%"}, {"frequency_cm-1": 168, "symmetry": "A′ (⊥ b)", "relative_intensity": 0, "raman_active": true, "kinetic_energy": "O 52%, Zn 42%"}, {"frequency_cm-1": 170, "symmetry": "A″ (∥ b)", "relative_intensity": 0, "raman_active": true, "kinetic_energy": "O 46%, Zn 42%"}, {"frequency_cm-1": 180, "symmetry": "A′ (⊥ b)", "relative_intensity": 4, "raman_active": true, "kinetic_energy": "O 56%, Zn 36%"}, {"frequency_cm-1": 193, "symmetry": "A″ (∥ b)", "relative_intensity": 2, "raman_active": true, "kinetic_energy": "O 70%, Zn 20%"}, {"frequency_cm-1": 203, "symmetry": "A′ (⊥ b)", "relative_intensity": 0, "raman_active": true, "kinetic_energy": "O 52%, Zn 35%"}, {"frequency_cm-1": 206, "symmetry": "A″ (∥ b)", "relative_intensity": 0, "raman_active": true, "kinetic_energy": "O 58%, Zn 28%"}, {"frequency_cm-1": 219, "symmetry": "A″ (∥ b)", "relative_intensity": 4, "raman_active": true, "kinetic_energy": "Zn 45%, O 41%"}, {"frequency_cm-1": 223, "symmetry": "A′ (⊥ b)", "relative_intensity": 0, "raman_active": true, "kinetic_energy": "O 45%, Zn 41%"}, {"frequency_cm-1": 226, "symmetry": "A″ (∥ b)", "relative_intensity": 0, "raman_active": true, "kinetic_energy": "O 53%, Zn 40%"}, {"frequency_cm-1": 230, "symmetry": "A′ (⊥ b)", "relative_intensity": 5, "raman_active": true, "kinetic_energy": "O 51%, Zn 42%"}, {"frequency_cm-1": 244, "symmetry": "A″ (∥ b)", "relative_intensity": 4, "raman_active": true, "kinetic_energy": "O 57%, Zn 28%"}, {"frequency_cm-1": 244, "symmetry": "A′ (⊥ b)", "relative_intensity": 0, "raman_active": true, "kinetic_energy": "O 53%, Zn 31%, P 15%"}, {"frequency_cm-1": 252, "symmetry": "A′ (⊥ b)", "relative_intensity": 1, "raman_active": true, "kinetic_energy": "O 67%, Zn 19%"}, {"frequency_cm-1": 254, "symmetry": "A″ (∥ b)", "relative_intensity": 1, "raman_active": true, "kinetic_energy": "O 67%, Zn 17%, P 16%"}, {"frequency_cm-1": 272, "symmetry": "A″ (∥ b)", "relative_intensity": 2, "raman_active": true, "kinetic_energy": "O 75%"}, {"frequency_cm-1": 279, "symmetry": "A′ (⊥ b)", "relative_intensity": 1, "raman_active": true, "kinetic_energy": "O 75%, P 17%"}, {"frequency_cm-1": 302, "symmetry": "A″ (∥ b)", "relative_intensity": 2, "raman_active": true, "kinetic_energy": "O 73%"}, {"frequency_cm-1": 306, "symmetry": "A′ (⊥ b)", "relative_intensity": 3, "raman_active": true, "kinetic_energy": "O 75%, P 16%"}, {"frequency_cm-1": 323, "symmetry": "A′ (⊥ b)", "relative_intensity": 0, "raman_active": true, "kinetic_energy": "O 91%"}, {"frequency_cm-1": 328, "symmetry": "A″ (∥ b)", "relative_intensity": 0, "raman_active": true, "kinetic_energy": "O 88%"}, {"frequency_cm-1": 355, "symmetry": "A″ (∥ b)", "relative_intensity": 1, "raman_active": true, "kinetic_energy": "O 81%, P 17%"}, {"frequency_cm-1": 357, "symmetry": "A′ (⊥ b)", "relative_intensity": 0, "raman_active": true, "kinetic_energy": "O 83%, P 16%"}, {"frequency_cm-1": 359, "symmetry": "A″ (∥ b)", "relative_intensity": 2, "raman_active": true, "kinetic_energy": "O 84%"}, {"frequency_cm-1": 364, "symmetry": "A′ (⊥ b)", "relative_intensity": 3, "raman_active": true, "kinetic_energy": "O 87%"}, {"frequency_cm-1": 370, "symmetry": "A″ (∥ b)", "relative_intensity": 1, "raman_active": true, "kinetic_energy": "O 91%"}, {"frequency_cm-1": 371, "symmetry": "A′ (⊥ b)", "relative_intensity": 3, "raman_active": true, "kinetic_energy": "O 82%"}, {"frequency_cm-1": 401, "symmetry": "A′ (⊥ b)", "relative_intensity": 1, "raman_active": true, "kinetic_energy": "O 82%"}, {"frequency_cm-1": 408, "symmetry": "A″ (∥ b)", "relative_intensity": 0, "raman_active": true, "kinetic_energy": "O 84%"}, {"frequency_cm-1": 413, "symmetry": "A″ (∥ b)", "relative_intensity": 0, "raman_active": true, "kinetic_energy": "O 91%"}, {"frequency_cm-1": 414, "symmetry": "A′ (⊥ b)", "relative_intensity": 0, "raman_active": true, "kinetic_energy": "O 92%"}, {"frequency_cm-1": 424, "symmetry": "A′ (⊥ b)", "relative_intensity": 7, "raman_active": true, "kinetic_energy": "O 79%, P 20%"}, {"frequency_cm-1": 434, "symmetry": "A″ (∥ b)", "relative_intensity": 0, "raman_active": true, "kinetic_energy": "O 90%"}, {"frequency_cm-1": 437, "symmetry": "A′ (⊥ b)", "relative_intensity": 0, "raman_active": true, "kinetic_energy": "O 90%"}, {"frequency_cm-1": 447, "symmetry": "A″ (∥ b)", "relative_intensity": 2, "raman_active": true, "kinetic_energy": "O 81%, P 16%"}, {"frequency_cm-1": 449, "symmetry": "A″ (∥ b)", "relative_intensity": 0, "raman_active": true, "kinetic_energy": "O 85%"}, {"frequency_cm-1": 454, "symmetry": "A′ (⊥ b)", "relative_intensity": 9, "raman_active": true, "kinetic_energy": "O 71%, P 28%"}, {"frequency_cm-1": 458, "symmetry": "A′ (⊥ b)", "relative_intensity": 16, "raman_active": true, "kinetic_energy": "O 77%, P 20%"}, {"frequency_cm-1": 479, "symmetry": "A″ (∥ b)", "relative_intensity": 0, "raman_active": true, "kinetic_energy": "O 61%, P 36%"}, {"frequency_cm-1": 494, "symmetry": "A′ (⊥ b)", "relative_intensity": 26, "raman_active": true, "kinetic_energy": "O 65%, P 33%"}, {"frequency_cm-1": 500, "symmetry": "A″ (∥ b)", "relative_intensity": 2, "raman_active": true, "kinetic_energy": "O 59%, P 38%"}, {"frequency_cm-1": 512, "symmetry": "A″ (∥ b)", "relative_intensity": 0, "raman_active": true, "kinetic_energy": "O 66%, P 31%"}, {"frequency_cm-1": 520, "symmetry": "A′ (⊥ b)", "relative_intensity": 1, "raman_active": true, "kinetic_energy": "O 60%, P 35%"}, {"frequency_cm-1": 531, "symmetry": "A′ (⊥ b)", "relative_intensity": 0, "raman_active": true, "kinetic_energy": "O 62%, P 35%"}, {"frequency_cm-1": 534, "symmetry": "A′ (⊥ b)", "relative_intensity": 11, "raman_active": true, "kinetic_energy": "O 63%, P 33%"}, {"frequency_cm-1": 537, "symmetry": "A″ (∥ b)", "relative_intensity": 1, "raman_active": true, "kinetic_energy": "O 63%, P 34%"}, {"frequency_cm-1": 552, "symmetry": "A″ (∥ b)", "relative_intensity": 7, "raman_active": true, "kinetic_energy": "O 67%, P 30%"}, {"frequency_cm-1": 559, "symmetry": "A′ (⊥ b)", "relative_intensity": 3, "raman_active": true, "kinetic_energy": "O 59%, P 35%"}, {"frequency_cm-1": 565, "symmetry": "A″ (∥ b)", "relative_intensity": 3, "raman_active": true, "kinetic_energy": "O 60%, P 36%"}, {"frequency_cm-1": 583, "symmetry": "A′ (⊥ b)", "relative_intensity": 3, "raman_active": true, "kinetic_energy": "O 66%, P 31%"}, {"frequency_cm-1": 595, "symmetry": "A″ (∥ b)", "relative_intensity": 0, "raman_active": true, "kinetic_energy": "O 63%, P 34%"}, {"frequency_cm-1": 619, "symmetry": "A′ (⊥ b)", "relative_intensity": 6, "raman_active": true, "kinetic_energy": "O 75%, P 24%"}, {"frequency_cm-1": 623, "symmetry": "A″ (∥ b)", "relative_intensity": 2, "raman_active": true, "kinetic_energy": "O 77%, P 20%"}, {"frequency_cm-1": 695, "symmetry": "A′ (⊥ b)", "relative_intensity": 0, "raman_active": true, "kinetic_energy": "O 58%, P 42%"}, {"frequency_cm-1": 703, "symmetry": "A″ (∥ b)", "relative_intensity": 0, "raman_active": true, "kinetic_energy": "O 55%, P 45%"}, {"frequency_cm-1": 714, "symmetry": "A″ (∥ b)", "relative_intensity": 0, "raman_active": true, "kinetic_energy": "O 58%, P 42%"}, {"frequency_cm-1": 732, "symmetry": "A′ (⊥ b)", "relative_intensity": 2, "raman_active": true, "kinetic_energy": "P 53%, O 46%"}, {"frequency_cm-1": 741, "symmetry": "A′ (⊥ b)", "relative_intensity": 0, "raman_active": true, "kinetic_energy": "P 51%, O 48%"}, {"frequency_cm-1": 763, "symmetry": "A″ (∥ b)", "relative_intensity": 6, "raman_active": true, "kinetic_energy": "P 65%, O 35%", "motion": "stretches P–O"}, {"frequency_cm-1": 772, "symmetry": "A″ (∥ b)", "relative_intensity": 0, "raman_active": true, "kinetic_energy": "P 68%, O 32%", "motion": "stretches P–O"}, {"frequency_cm-1": 782, "symmetry": "A′ (⊥ b)", "relative_intensity": 5, "raman_active": true, "kinetic_energy": "P 75%, O 25%", "motion": "stretches P–O"}, {"frequency_cm-1": 901, "symmetry": "A′ (⊥ b)", "relative_intensity": 100, "raman_active": true, "kinetic_energy": "O 85%, P 15%", "motion": "stretches P–O"}, {"frequency_cm-1": 997, "symmetry": "A″ (∥ b)", "relative_intensity": 23, "raman_active": true, "kinetic_energy": "O 77%, P 23%", "motion": "stretches P–O"}, {"frequency_cm-1": 1009, "symmetry": "A″ (∥ b)", "relative_intensity": 3, "raman_active": true, "kinetic_energy": "O 76%, P 24%", "motion": "stretches P–O"}, {"frequency_cm-1": 1013, "symmetry": "A′ (⊥ b)", "relative_intensity": 64, "raman_active": true, "kinetic_energy": "O 78%, P 22%", "motion": "stretches P–O"}, {"frequency_cm-1": 1038, "symmetry": "A′ (⊥ b)", "relative_intensity": 8, "raman_active": true, "kinetic_energy": "O 79%, P 21%", "motion": "stretches P–O"}, {"frequency_cm-1": 1046, "symmetry": "A″ (∥ b)", "relative_intensity": 10, "raman_active": true, "kinetic_energy": "O 80%, P 19%", "motion": "stretches P–O"}, {"frequency_cm-1": 1070, "symmetry": "A″ (∥ b)", "relative_intensity": 52, "raman_active": true, "kinetic_energy": "O 78%, P 22%", "motion": "stretches P–O"}, {"frequency_cm-1": 1073, "symmetry": "A′ (⊥ b)", "relative_intensity": 0, "raman_active": true, "kinetic_energy": "O 80%, P 20%", "motion": "stretches P–O"}, {"frequency_cm-1": 1091, "symmetry": "A′ (⊥ b)", "relative_intensity": 0, "raman_active": true, "kinetic_energy": "O 87%", "motion": "stretches P–O"}, {"frequency_cm-1": 1095, "symmetry": "A″ (∥ b)", "relative_intensity": 2, "raman_active": true, "kinetic_energy": "O 85%", "motion": "stretches P–O"}, {"frequency_cm-1": 1126, "symmetry": "A″ (∥ b)", "relative_intensity": 12, "raman_active": true, "kinetic_energy": "O 88%", "motion": "stretches P–O"}, {"frequency_cm-1": 1137, "symmetry": "A′ (⊥ b)", "relative_intensity": 5, "raman_active": true, "kinetic_energy": "O 83%, P 17%", "motion": "stretches P–O"}, {"frequency_cm-1": 1171, "symmetry": "A′ (⊥ b)", "relative_intensity": 16, "raman_active": true, "kinetic_energy": "O 80%, P 20%", "motion": "stretches P–O"}, {"frequency_cm-1": 1186, "symmetry": "A″ (∥ b)", "relative_intensity": 2, "raman_active": true, "kinetic_energy": "O 76%, P 24%", "motion": "stretches P–O"}, {"frequency_cm-1": 1199, "symmetry": "A″ (∥ b)", "relative_intensity": 4, "raman_active": true, "kinetic_energy": "O 76%, P 24%", "motion": "stretches P–O"}, {"frequency_cm-1": 1206, "symmetry": "A′ (⊥ b)", "relative_intensity": 2, "raman_active": true, "kinetic_energy": "O 73%, P 27%", "motion": "stretches P–O"}, {"frequency_cm-1": 1219, "symmetry": "A′ (⊥ b)", "relative_intensity": 21, "raman_active": true, "kinetic_energy": "O 57%, P 43%", "motion": "stretches P–O"}, {"frequency_cm-1": 1227, "symmetry": "A″ (∥ b)", "relative_intensity": 21, "raman_active": true, "kinetic_energy": "O 56%, P 44%", "motion": "stretches P–O"}, {"frequency_cm-1": 1258, "symmetry": "A′ (⊥ b)", "relative_intensity": 18, "raman_active": true, "kinetic_energy": "O 58%, P 42%", "motion": "stretches P–O"}, {"frequency_cm-1": 1261, "symmetry": "A″ (∥ b)", "relative_intensity": 15, "raman_active": true, "kinetic_energy": "O 58%, P 42%", "motion": "stretches P–O"}, {"frequency_cm-1": 1275, "symmetry": "A″ (∥ b)", "relative_intensity": 11, "raman_active": true, "kinetic_energy": "O 58%, P 42%", "motion": "stretches P–O"}, {"frequency_cm-1": 1275, "symmetry": "A′ (⊥ b)", "relative_intensity": 32, "raman_active": true, "kinetic_energy": "O 58%, P 42%", "motion": "stretches P–O"}, {"frequency_cm-1": 1297, "symmetry": "A′ (⊥ b)", "relative_intensity": 39, "raman_active": true, "kinetic_energy": "O 57%, P 43%", "motion": "stretches P–O"}, {"frequency_cm-1": 1325, "symmetry": "A″ (∥ b)", "relative_intensity": 7, "raman_active": true, "kinetic_energy": "O 57%, P 43%", "motion": "stretches P–O"}]}, "ground_state": {"method": "r²SCAN", "program": "dft", "energy_above_hull_meV_per_atom": 15, "magnetic_order": "none"}, "notes_on_the_results": {"notes": ["The Born charges, as means over directions and each element's atoms, are 2.30 for Zn, 3.64 for P and −1.60 for O. A line's dipole needn't follow from the mean Born charges, since their principal values run from −3.49 to −0.82 for O.", "The lowest vibration at Γ, at 25 cm⁻¹, is too near zero to tell whether the crystal would distort.", "The remaining notes are on the crystal's structure and ground state.", "The crystal lies 15 meV per atom above another structure of this formula, a measured one (COD 1007095) in space group C2/c."]}, "run_times": {"this_property": ["r²SCAN DFPT Γ-point phonons, permittivity and Born charges with their ground state (36 atoms, 18 k-points, further k-points of its own for the field's response): 98 s on 16 vCPUs (AMD EPYC)."]}}